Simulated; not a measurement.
{"formula": "CuHg2AlS4", "space_group": "I-4", "property": "Bader charges", "method": {"name": "r²SCAN, with Bader's analysis of the density", "program": "our DFT code", "known_error": "In our tests on over 100 crystals, our DFT code's and VASP's mean charges of an element differed by 0.01 e in the median, and by about 0.3 e at most, in perchlorates, where our DFT code's match a calculation with all the electrons."}, "notes": ["A Bader charge is not an oxidation state: in a salt it's usually smaller, and in an alloy it also counts how the atoms share the space.", "Our own script averages the atoms' charges, and gives any maximum of the density on a bond between two like atoms of a non-metal or metalloid to those atoms.", "The values leave out spin–orbit coupling.", "The remaining notes are on the crystal's structure and ground state.", "r²SCAN puts Cu's and Ag's filled d levels too high, so such a compound's gap is typically 0.6 to 1.1 eV too narrow, and can close."], "structure": {"cell": {"a": 5.647, "c": 10.941}, "sites": [["Cu", "2a", 0, 0, 0], ["Hg", "2b", 0, 0, 0.5], ["Hg", "2c", 0, 0.5, 0.25], ["Al", "2d", 0, 0.5, 0.75], ["S", "8g", 0.2056, 0.2531, 0.8745]], "relaxed_in": "r²SCAN", "starting_structure": "a calculated one from the Alexandria database"}, "values": {"mean_charges_e": {"Cu": 0.55, "Hg": 0.59, "Al": 2.33, "S": -1.02}, "mean_basin_volumes_Å3": {"Cu": 14.0, "Hg": 24.2, "Al": 5.4, "S": 26.7}}, "ground_state": {"method": "r²SCAN", "program": "our DFT code", "energy_above_hull_meV_per_atom": 16, "magnetic_order": "none"}, "run_times": {"this_property": ["Our DFT code, r²SCAN single point with Bader charges (8 atoms, 245 k-points): 8 s on 4 vCPUs (AMD EPYC)."]}}